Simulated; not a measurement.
{"material": "monolayer MoSSe (Se side down) on Pt(111)", "family": "contacts to monolayer semiconductors", "design": {"channel": "Se-down-MoSSe", "contact": "Pt", "face": null}, "system": "monolayer MoSSe (Se side down) on Pt(111)", "channel": "MoSSe (Se side down)", "contact": "Pt", "contact_structure": "fcc", "contact_face": "(111)", "method": "One unstrained sheet on a slab of the contact, relaxed in r²SCAN+rVV10 by our DFT code, with 0.1 eV of Gaussian smearing, from a structure that the learned potential PET-MAD had chosen and relaxed. The free sheet's HSE06 band edges, with spin–orbit shifts from r²SCAN in VASP, are placed by the electrostatic potential at the sheet's innermost atoms. The values are the cells' weighted mean.", "check_against_measurements": {"summary": "Against published spectra of 18 monolayers on clean conductors (such as those of Bruix et al.), hole barriers were 0.20 eV off (root mean square, and 0.64 at worst), and the change from one channel to another 0.13 eV off, while three monolayer transistors' electron barriers (Xing et al. and Liu et al.) were 0.16 to 0.63 eV under the calculated ones. The change from one contact to another is much less sure: in those spectra it was 0.23 eV off, no better than predicting no change (0.20), and in devices, mostly of thicker flakes that were calculated as one sheet, it was 0.34 eV off against 0.42, a gain that rests on one laboratory's series, with only 5 of 14 large calculated changes measured at half their size or more. One more measured contact gave no result, as its relaxation didn't settle. A later comparison, with one spectrum each of MoSSe, WSSe, PtTe₂, phosphorene, arsenene and PbI₂ (such as that of Sakano et al.), was worse: their hole barriers were 0.38 eV off (0.73 for phosphorene), and a change of channel 0.41 eV, against 0.73 for predicting none. Beyond those, only the dichalcogenides of Mo and W, PtSe₂, InSe and GaSe were compared. The other properties, the metallic compounds and most of the other contacts weren't.", "properties": {"electron barrier": {"bar": "missed, with an error of 0.23 eV in a change of contact in spectra, against 0.20 for predicting no change, though it met the bar in devices and, over all the spectra, for a change of channel", "least_change_taken_as_resolved": "0.45 eV"}, "hole barrier": {"bar": "missed, with an error of 0.23 eV in a change of contact in spectra, against 0.20 for predicting no change, though it met the bar in devices and, over all the spectra, for a change of channel", "least_change_taken_as_resolved": "0.45 eV"}}, "failed": {"a barrier's change between two contacts, against spectra": "an error in a change of 0.23 eV, against a bar of 0.40 and 0.20 for predicting no change, though it beat that against devices"}}, "limits": "This is an ideal, clean and static contact to an undoped sheet, unlike a metal that is evaporated straight onto one. The free sheet's edges are moved rigidly, which leaves out the contact's screening of the gap and the mixing of their states. Barriers read from transistors can be far lower. Only pure Fe, Co and Ni have spin, and no charge density wave is looked for, though a contact's free top layer can relax into one. The sheet can shift one thin slab's work function by up to about 0.3 eV.", "notes": ["its edges are moved with the potential at its middle, so once carriers enter a band that lies on one side, the barriers can be off by about 0.3 eV"], "caution": "Some of these results are doubtful; see the notes after them.", "definitions": "The electron barrier is the sheet's conduction edge less the Fermi level, and the hole barrier the Fermi level less its valence edge. The spacing is between the two facing planes of atoms. The work of separation parts the two without letting either relax.", "free_sheet": {"structure": "Janus 2H", "lattice_A": [3.237, 3.237], "ionisation_energy_eV": 5.588, "electron_affinity_eV": 3.641}, "values": {"electron_barrier_eV": 1.142, "hole_barrier_eV": 0.805, "work_function_of_slab_underside_eV": 5.802, "vacuum_level_change_on_adding_sheet_eV": -0.326, "rigid_work_of_separation_J_per_m2": 1.033, "spacing_between_outer_planes_A": 2.531}, "cells": [{"contact_thickness": "4 planes", "contact_strains": [0.01, 0.01], "area_A2": 27.22, "weight": 0.5, "values": {"electron_barrier_eV": 1.149, "hole_barrier_eV": 0.799, "work_function_of_slab_underside_eV": 5.812, "vacuum_level_change_on_adding_sheet_eV": -0.332, "rigid_work_of_separation_J_per_m2": 1.025, "spacing_between_outer_planes_A": 2.548}, "largest_force_eV_per_A": 0.019, "structure_from_learned_potential": {"cell_A": [[0.0, 5.606, 0.0], [-4.855, -2.803, 0.0], [0.0, 0.0, 26.509]], "symbols": ["Mo", "S", "Se", "Mo", "S", "Se", "Mo", "S", "Se", "Pt", "Pt", "Pt", "Pt", "Pt", "Pt", "Pt", "Pt", "Pt", "Pt", "Pt", "Pt", "Pt", "Pt", "Pt", "Pt"], "positions_A": [[-4.817, 1.849, 17.977], [-4.817, 3.72, 19.509], [-4.819, 3.708, 16.283], [-1.574, 1.858, 17.977], [-1.584, 3.725, 19.508], [-1.591, 3.729, 16.279], [-3.204, 4.659, 17.977], [-3.196, 6.528, 19.508], [-3.185, 6.535, 16.285], [-0.004, 2.801, 13.753], [-2.465, 1.379, 13.799], [-0.0, 0.04, 13.796], [-2.393, -1.423, 13.792], [-4.046, 1.402, 11.514], [-1.618, 2.803, 11.514], [-4.046, -1.402, 11.514], [-1.618, 0.0, 11.514], [-3.237, 2.803, 9.276], [-0.809, 4.204, 9.276], [-3.237, 0.0, 9.276], [-0.809, 1.402, 9.276], [-2.428, -1.402, 7.0], [0.0, 0.0, 7.0], [-2.428, 1.402, 7.0], [0.0, 2.803, 7.0]]}, "structure_after_dft": {"cell_A": [[0.0, 5.606, 0.0], [-4.855, -2.803, 0.0], [0.0, 0.0, 26.509]], "symbols": ["Mo", "S", "Se", "Mo", "S", "Se", "Mo", "S", "Se", "Pt", "Pt", "Pt", "Pt", "Pt", "Pt", "Pt", "Pt", "Pt", "Pt", "Pt", "Pt", "Pt", "Pt", "Pt", "Pt"], "positions_A": [[-4.817, 1.851, 18.013], [-4.816, 3.72, 19.533], [-4.818, 3.703, 16.309], [-1.576, 1.858, 18.014], [-1.583, 3.726, 19.533], [-1.596, 3.732, 16.308], [-3.201, 4.659, 18.012], [-3.195, 6.528, 19.532], [-3.18, 6.54, 16.309], [-0.002, 2.803, 13.703], [-2.472, 1.375, 13.784], [-0.0, 0.051, 13.782], [-2.385, -1.426, 13.774], [-4.046, 1.402, 11.482], [-1.618, 2.803, 11.482], [-4.046, -1.402, 11.482], [-1.618, 0.0, 11.482], [-3.237, 2.803, 9.264], [-0.809, 4.204, 9.264], [-3.237, 0.0, 9.264], [-0.809, 1.402, 9.264], [-2.428, -1.402, 6.998], [0.0, 0.0, 6.998], [-2.428, 1.402, 6.998], [0.0, 2.803, 6.998]]}}, {"contact_thickness": "5 planes", "contact_strains": [0.01, 0.01], "area_A2": 27.22, "weight": 0.5, "values": {"electron_barrier_eV": 1.135, "hole_barrier_eV": 0.812, "work_function_of_slab_underside_eV": 5.792, "vacuum_level_change_on_adding_sheet_eV": -0.319, "rigid_work_of_separation_J_per_m2": 1.042, "spacing_between_outer_planes_A": 2.514}, "largest_force_eV_per_A": 0.015, "structure_from_learned_potential": {"cell_A": [[0.0, 5.606, 0.0], [-4.855, -2.803, 0.0], [0.0, 0.0, 28.773]], "symbols": ["Mo", "S", "Se", "Mo", "S", "Se", "Mo", "S", "Se", "Pt", "Pt", "Pt", "Pt", "Pt", "Pt", "Pt", "Pt", "Pt", "Pt", "Pt", "Pt", "Pt", "Pt", "Pt", "Pt", "Pt", "Pt", "Pt", "Pt"], "positions_A": [[-6.444, 1.866, 20.24], [-6.452, 3.734, 21.771], [-6.46, 3.737, 18.544], [-3.216, 1.866, 20.24], [-3.209, 3.733, 21.773], [-3.198, 3.739, 18.546], [-4.83, 4.659, 20.24], [-4.83, 6.53, 21.771], [-4.832, 6.519, 18.547], [-0.002, 2.844, 16.06], [-2.394, 1.38, 16.058], [-0.003, -0.001, 16.016], [-2.466, -1.424, 16.064], [-4.046, 1.402, 13.771], [-1.618, 2.803, 13.771], [-4.046, -1.402, 13.771], [-1.618, 0.0, 13.771], [-3.237, 2.803, 11.523], [-0.809, 4.204, 11.523], [-3.237, 0.0, 11.523], [-0.809, 1.402, 11.523], [-2.428, -1.402, 9.281], [0.0, 0.0, 9.281], [-2.428, 1.402, 9.281], [0.0, 2.803, 9.281], [-1.618, 0.0, 7.0], [-4.046, -1.402, 7.0], [-1.618, 2.803, 7.0], [-4.046, 1.402, 7.0]]}, "structure_after_dft": {"cell_A": [[0.0, 5.606, 0.0], [-4.855, -2.803, 0.0], [0.0, 0.0, 28.773]], "symbols": ["Mo", "S", "Se", "Mo", "S", "Se", "Mo", "S", "Se", "Pt", "Pt", "Pt", "Pt", "Pt", "Pt", "Pt", "Pt", "Pt", "Pt", "Pt", "Pt", "Pt", "Pt", "Pt", "Pt", "Pt", "Pt", "Pt", "Pt"], "positions_A": [[-6.444, 1.866, 20.24], [-6.45, 3.735, 21.76], [-6.463, 3.74, 18.533], [-3.213, 1.865, 20.239], [-3.208, 3.734, 21.76], [-3.194, 3.744, 18.534], [-4.829, 4.664, 20.24], [-4.829, 6.532, 21.76], [-4.83, 6.516, 18.534], [0.0, 2.848, 16.036], [-2.388, 1.378, 16.032], [-0.001, -0.0, 15.975], [-2.468, -1.425, 16.037], [-4.046, 1.402, 13.738], [-1.618, 2.803, 13.738], [-4.046, -1.402, 13.738], [-1.618, 0.0, 13.738], [-3.237, 2.803, 11.525], [-0.809, 4.204, 11.525], [-3.237, 0.0, 11.525], [-0.809, 1.402, 11.525], [-2.428, -1.402, 9.306], [0.0, 0.0, 9.306], [-2.428, 1.402, 9.306], [0.0, 2.803, 9.306], [-1.618, 0.0, 7.034], [-4.046, -1.402, 7.034], [-1.618, 2.803, 7.034], [-4.046, 1.402, 7.034]]}}], "notes_on_the_results": {"notes": ["the sheet is polar, so its ionisation energy and affinity are those of the side that faces the contact; on the free sheet's far side the vacuum level differs from that side's by +0.74 eV, in r²SCAN", "the sheet is chemically bound, by over 1 J/m², so mixed states may lie in its gap, and the barriers only say where the free sheet's edges would lie"]}, "run_times": ["starting structure from the learned potential PET-MAD, 2 runs (25 to 29 atoms): 21 to 28 s each on 16 vCPUs (AMD EPYC, Intel Xeon).", "r²SCAN+rVV10 relaxation in our DFT code, 2 runs (25 to 29 atoms): 132 to 137 s each on 16 vCPUs (AMD EPYC).", "r²SCAN+rVV10 single point in our DFT code, 2 runs (25 to 29 atoms): 79 to 117 s each on 16 vCPUs (AMD EPYC).", "r²SCAN+rVV10 single points on the whole and its two parts in our DFT code, 2 runs (25 to 29 atoms): 46 to 72 s each on 16 vCPUs (AMD EPYC)."]}